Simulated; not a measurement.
{"formula": "CaPt2Al", "space_group": "P6_3/mmc", "property": "electric field gradients and quadrupole couplings", "method": {"name": "r²SCAN", "program": "dft", "known_error": "These runs use's own PAW data, which differ from the ground state's."}, "notes": ["The gradients are for atoms at rest. Vzz is the tensor's principal value of largest size. A coupling is the size of eQVzz/h, for the isotope's tabulated quadrupole moment Q (Stone, IAEA, INDC(NDS)-0833, 2021).", "Spin–orbit coupling is left out, which can move the gradients at and beside Pt. In our tests it moved some heavy elements' by next to nothing, and Bi's in Bi₂Se₃ by over half.", "We haven't compared a gradient at Pt with measurement, so the known error doesn't cover it."], "caution": "Some of these results are doubtful; see the notes after them.", "values": {"sites": {"Ca": {"Vzz_1e21_V_per_m2": -2.41, "asymmetry": 0.0, "isotope": "43Ca", "quadrupole_coupling_size_MHz": 2.38, "highest_NQR_line_MHz": 0.51}, "Pt": {"Vzz_1e21_V_per_m2": 6.8, "asymmetry": 0.0, "Vzz_axis": "along c"}, "Al": {"Vzz_1e21_V_per_m2": 3.47, "asymmetry": 0.0, "isotope": "27Al", "quadrupole_coupling_size_MHz": 12.3, "highest_NQR_line_MHz": 3.69}}}, "structure": {"cell": {"a": 4.296, "c": 9.636}, "sites": [["Ca", "2c", "1/3", "2/3", 0.25], ["Pt", "4f", "1/3", "2/3", 0.5691], ["Al", "2a", 0, 0, 0]], "relaxed_in": "r²SCAN", "starting_structure": "a calculated one from the Alexandria database"}, "ground_state": {"method": "r²SCAN", "program": "dft", "energy_above_hull_meV_per_atom": 130, "magnetic_order": "none"}, "notes_on_the_results": {"notes": ["At Pt, a coarser mesh of k-points changes the gradient by 9%.", "By Löwdin's projections in the DFT code, Pt's d orbitals hold 9.16 electrons, and dxy + dx²−y² − (dxz + dyz)/2 − dz² is −0.11, with z along the axis of Vzz. These counts move charge from anions to cations, so they compare only between sites with like neighbours, and to about 0.03 electron. A positive imbalance makes Vzz more positive, but uneven p orbitals, which aren't counted, often outweigh it.", "The gradient at Pt is what is left of large parts that cancel.", "At Ca and Al, a coarser mesh of k-points may change the gradient by up to a quarter, or by 0.04 × 10²¹ V/m² where it is small.", "The remaining notes are on the crystal's structure and ground state.", "The crystal lies 130 meV per atom above another structure of this formula, one from our own calculations in space group R-3m."]}, "run_times": {"this_property": ["r²SCAN single point with electric field gradients (8 atoms, 3,249 k-points): 74 s on 4 vCPUs (Intel Xeon).", "r²SCAN single point with electric field gradients on a coarser k-mesh as a check (8 atoms, 1,575 k-points): 36 s on 4 vCPUs (Intel Xeon).", "r²SCAN single point (8 atoms, 720 k-points): 22 s on 4 vCPUs (Intel Xeon).", "Together these used 8.8 vCPU-minutes."]}}